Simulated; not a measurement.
{"formula": "Ba3Pt2Ag4", "space_group": "C2/m", "property": "orbital make-up of the electronic states", "method": {"name": "r²SCAN, with Löwdin's projections of the states", "program": "our DFT code", "known_error": "In our tests on 61 crystals, our DFT code and VASP agreed within 0.05 eV on a centre and 1 point on a share nine times in ten, but another choice of orbitals often changes a share by 10 to 60% of itself, and typically moves a centre by 0.1 eV, or by 0.3 for an early metal's d and 0.7 for a metal's p."}, "notes": ["Our DFT code projects the states on free atoms' orbitals, made orthogonal by Löwdin's method, and our own script averages over energy, so counts and shares are approximate.", "A shell's centre is the mean energy of the middle 80% of its filled states, over all its element's atoms, and its marks are the means around their 10% and 90% points. Its count includes its share of the bonds, so a formally empty shell has one too.", "Energies are from the Fermi level, and states are counted down to −12 eV, or −17 for Ba 5p. A shell may have gaps between its marks, so its centre is a mean and needn't be a level. Weight in a distant band can pull a mark far out, and the centre too.", "Densities of states are of both spins, and are converged to about 5%, except beside narrow peaks and in dips. Those at the Fermi level are averaged over about 0.1 eV, so beside a steep edge they take in its tail.", "The empty d shell of Ba is projected on for the shares, and not for the counts.", "The d shell of Ba is wide enough to take in part of the neighbours' states, so its weight at the Fermi level can be too high.", "These states are calculated without spin–orbit coupling, which would split Ba 5p and Pt 5d."], "caution": "Some of these results are doubtful; see the notes after them.", "values": {"filled_shells": {"Ba 5p": {"electrons_per_atom": 6.0, "centre_eV": -13.7, "lower_mark_eV": -13.9, "upper_mark_eV": -13.5}, "Pt 5d": {"electrons_per_atom": 9.5, "centre_eV": -2.19, "lower_mark_eV": -3.8, "upper_mark_eV": -1.6}, "Ag 4d": {"electrons_per_atom": 9.9, "centre_eV": -4.79, "lower_mark_eV": -5.4, "upper_mark_eV": -3.7}}, "states_at_the_fermi_level_per_eV_per_atom": 0.32, "mean_states_per_eV_per_atom_in_ranges_from_the_fermi_level": {"−1.5 to 0 eV": 0.35, "−0.3 to 0 eV": 0.28, "0 to 0.3 eV": 0.34, "0 to 1.5 eV": 0.48}, "shares_at_the_fermi_level_percent": {"Ba 5d": 40, "Pt 5d": 13, "Ag 4d": 5, "the rest": 42}, "states_at_the_fermi_level_per_eV_per_atom_of_its_element": {"Ba 5d": 0.38, "Pt 5d": 0.18, "Ag 4d": 0.035}}, "structure": {"cell": {"a": 11.966, "b": 4.724, "c": 9.236, "beta": 106.1}, "sites": [["Ba", "2a", 0, 0, 0], ["Ba", "4i", 0.3254, 0, 0.3469], ["Pt", "4i", 0.3933, 0, 0.7228], ["Ag", "4i", 0.0451, 0, 0.3792], ["Ag", "4i", 0.2769, 0, 0.9384]], "relaxed_in": "r²SCAN", "starting_structure": "a calculated one from the Alexandria database"}, "ground_state": {"method": "r²SCAN", "program": "our DFT code", "energy_above_hull_meV_per_atom": 40, "magnetic_order": "none"}, "notes_on_the_results": {"notes": ["Within 1.5 eV of the Fermi level the density of states, per eV and atom and averaged over about 0.1 eV, is highest (0.71) at +1.00 eV. Within 1.5 eV of the Fermi level it is lowest (0.26) at +0.40 eV.", "The rest of the states lies in shells that aren't named, such as most elements' outer s, or in no orbital, as between the atoms. At the Fermi level it is so large that the named shells are a poor description. Most metals' empty p shells aren't projected on, so their neighbours' counts and shares take in part of that weight."]}, "run_times": {"this_property": ["Our DFT code, r²SCAN single point with density of states, 2 runs (9 atoms, 256 k-points, 1,800-point k-mesh for the density of states): 51 to 66 s each on 16 vCPUs (AMD EPYC).", "Of these, the runs added for the analysis of the shells (methods run: r²SCAN) used 14 vCPU-minutes.", "Of these, the runs added for the analysis of the Fermi level (methods run: r²SCAN) used 18 vCPU-minutes.", "A calculation may also rest on runs that weren't added for it."]}}